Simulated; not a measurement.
{"formula": "Ga2AsP", "space_group": "P-4m2", "property": "barrier to an ion's migration", "of": {"ion": "Ga", "charge": 3, "mechanism": "vacancy", "path": "the easiest"}, "method": {"name": "r²SCAN in a supercell, on paths from nudged elastic bands in the learned potential PET-MAD", "program": "The DFT code, with UPET 0.3.1 and ASE 3.30 for the paths"}, "notes": ["The barrier is the least energy, above the lowest form of one isolated vacancy, at which the hops that were found join into an endless path. The energy to make the vacancy, its binding to other defects, and zero-point motion are left out.", "The potential's own values and the size corrections come from structures that the learned potential PET-MAD relaxed and DFT didn't. The potential was trained on r²SCAN, and has no notion of charge.", "Each energy has its own size correction, for the strain between the defect and its periodic copies, which the potential finds in a cell of 256 atoms. By a sum over point charges, the charge's interaction with its copies makes the barrier too high by about 1.0 eV divided by the static permittivity, which wasn't calculated.", "The limiting hop is that of DFT's path, and needn't be the one that sets the potential's own barrier.", "Fixed settings of the search for hops, unless a run says otherwise: BFGS relaxes the defect's forms to 0.015 eV/Å or for 150 steps, whichever comes first. A band starts with 5 to 9 images between its ends, and has springs of 1 eV/Å² and the improved tangent. FIRE moves it to 0.3 eV/Å or for 25 steps, and then, with its top image climbing and looser limits for the others, to 0.04 eV/Å or for 80 steps. A band that passes a resting place is split there. A top image that hasn't settled is then moved on its own, by BFGS. A hop is given up if its ends relax to other places, if over 0.12 eV/Å is left on its top image, or if an atom jumps over 2.2 Å between images. In a larger cell BFGS relaxes each form and saddle to 0.01 eV/Å or for 110 steps, with a saddle kept from moving along its band. Any band still running 120 minutes into the search is stopped, and so is any relaxation at 180 minutes.", "Fixed settings of DFT's correction of a hop: it takes up to 10 quasi-Newton steps, which start from the potential's force constants and move no atom over 0.2 Å. They end once the next is predicted to change the energy by under 0.02 eV, or 0.06 after the last that is allowed, and that change is added. A saddle whose first forces reach 0.15 eV/Å (rms) is also tested by a step off it, if any step is left.", "The remaining notes are on the crystal's structure and ground state.", "The gap in r²SCAN is typically 20 to 30% too narrow, by our tests."], "caution": "Some of these results are doubtful; see the notes after them.", "values": {"barrier_eV": 1.94, "path_crosses_the_crystal": "along a, or along a like direction in a separate row", "hops_calculated_in_DFT": [{"between": "two Ga sites", "length_Å": 3.93, "direction": "along a", "saddle_above_the_lowest_form_eV": 1.94}, {"between": "two Ga sites", "length_Å": 4.0, "direction": "along ⟨111⟩", "saddle_above_the_lowest_form_eV": 2.25}, {"between": "two Ga sites", "length_Å": 3.93, "direction": "along a", "saddle_above_the_lowest_form_eV": 2.28}], "neighbours_of_the_moving_ion": {"at_the_limiting_saddle": "1 P at 2.26 Å and 4 As at 2.65 to 2.77 Å", "nearest_other_atom_there": "Ga at 3.21 Å", "nearest_P_there_had_they_not_moved": "1.96 Å", "nearest_P_when_it_is_on_its_lattice_site": "2 at 2.38 Å"}, "size_correction_in_the_barrier_eV": -0.04, "by_the_learned_potential_alone": {"barrier_eV": 1.69, "energies_along_the_limiting_hop_without_size_correction_eV": [0.0, 0.39, 1.38, 1.77, 1.9, 1.58, 0.87, 0.24, 0.0], "limiting_hop_bows_by_Å": 0.7}}, "structure": {"cell": {"a": 3.929, "c": 5.559}, "sites": [["Ga", "2g", 0, 0.5, 0.2585], ["As", "1a", 0, 0, 0], ["P", "1c", 0.5, 0.5, 0.5]], "relaxed_in": "r²SCAN", "starting_structure": "an ordered model of a disordered alloy, made by putting other elements into a structure from the Materials Project or the Crystallography Open Database and relaxing it with the learned potential PET-OMat"}, "ground_state": {"method": "r²SCAN", "program": "dft", "energy_above_hull_meV_per_atom": 8, "magnetic_order": "none"}, "notes_on_the_results": {"notes": ["The supercell has 64 atoms and repeats every 11.1 Å, with the crystal's lattice held. The vacancy is made by removing Ga³⁺, against a uniform background charge, so no polaron goes with it. A real vacancy may take a lower charge than that.", "On the potential's vacancy and saddle, r²SCAN found forces of 0.34 eV/Å (rms). Relaxing them in r²SCAN moved atoms by up to 0.48 Å. That took 1 step for the vacancy and 10 steps for the saddle.", "By the potential alone, on structures that it relaxed and with its size corrections, joining hops into one network in the ab plane takes 0.03 eV more than its own easiest path.", "Joining hops into one network in all three directions takes 2.27 eV, by a calculation that rests partly on structures which only the potential relaxed.", "In the supercell the potential has 1.74 eV for the saddle that limits its own easiest path, and on the same structures, with no atom moved, a second potential, PET-OMat, has 1.67 eV.", "The search follows a limited number of forms and hops, and can miss a lower path. Of 6 candidate hops, 4 were followed to a saddle."]}, "run_times": {"this_property": ["The learned potential PET-MAD, relaxations and nudged elastic bands for a vacancy's hops (63 atoms, at least 4 paths, minima and saddles relaxed again with 255 atoms): 3.9 min on 16 vCPUs (AMD EPYC).", "The learned potential PET-MAD, finite-difference Hessian to precondition DFT's steps, 4 runs (63 atoms): 37 to 41 s each on 4 vCPUs (Intel Xeon), summing to 2.6 min.", "r²SCAN single point, 28 runs (63 atoms, 1 k-point, charged cell): 19 to 34 s each on 4 vCPUs (AMD EPYC), summing to 12 min.", "Together these used 2.0 vCPU-hours."]}}